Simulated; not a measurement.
{"formula": "C7H16N6O3", "space_group": "P-1", "property": "Bader charges", "method": {"name": "r²SCAN+rVV10, with Bader's analysis of the density", "program": "our DFT code", "known_error": "In our tests on over 100 crystals, our DFT code's and VASP's mean charges of an element differed by 0.01 e in the median, and by about 0.3 e at most, in perchlorates, where our DFT code's match a calculation with all the electrons."}, "notes": ["Sites are numbered by element in the order of the structure's list, and are given only where an element's atoms differ by 0.05 e or more.", "A Bader charge is not an oxidation state: in a salt it's usually smaller, and in an alloy it also counts how the atoms share the space.", "Our own script averages the atoms' charges, and gives any maximum of the density on a bond between two like atoms of a non-metal or metalloid to those atoms.", "The remaining notes are on the crystal's structure and ground state.", "In a crystal of molecules, the gap in r²SCAN+rVV10 was typically 35 to 45% narrower than by G₀W₀ in our tests."], "structure": {"cell": {"a": 7.177, "b": 7.561, "c": 11.086, "alpha": 103.5, "beta": 100.42, "gamma": 111.55}, "sites": [["C", "2i", 0.0641, 0.0814, 0.3032], ["C", "2i", 0.0695, 0.9489, 0.8214], ["C", "2i", 0.1146, 0.811, 0.8738], ["C", "2i", 0.1855, 0.1359, 0.9216], ["C", "2i", 0.2068, 0.7644, 0.4461], ["C", "2i", 0.3161, 0.7741, 0.5773], ["C", "2i", 0.4335, 0.2494, 0.1405], ["H", "2i", 0.0569, 0.6507, 0.8287], ["H", "2i", 0.095, 0.3212, 0.8553], ["H", "2i", 0.1572, 0.3888, 0.371], ["H", "2i", 0.2052, 0.6646, 0.6091], ["H", "2i", 0.245, 0.0551, 0.5188], ["H", "2i", 0.2516, 0.2917, 0.4824], ["H", "2i", 0.2331, 0.6743, 0.2118], ["H", "2i", 0.2491, 0.4294, 1.0148], ["H", "2i", 0.2148, 0.2427, 0.686], ["H", "2i", 0.305, 0.7722, 0.1071], ["H", "2i", 0.3518, 0.3019, 0.2042], ["H", "2i", 0.377, 0.9231, 0.6492], ["H", "2i", 0.4445, 0.731, 0.5712], ["H", "2i", 0.453, 0.2925, 0.728], ["H", "2i", 0.4585, 0.6225, 0.8789], ["H", "2i", 0.5213, 0.1809, 0.1867], ["O", "2i", 0.1363, 0.6089, 0.3496], ["O", "2i", 0.3239, 0.6827, 0.1557], ["O", "2i", 0.3401, 0.279, 0.6563], ["N", "2i", 0.0659, 0.9151, 0.3197], ["N", "2i", 0.1728, 0.2682, 0.3903], ["N", "2i", 0.1856, 0.9297, 0.4369], ["N", "2i", 0.2072, 0.3235, 0.9266], ["N", "2i", 0.2459, 0.9007, 0.993], ["N", "2i", 0.2889, 0.0999, 0.02]], "relaxed_in": "r²SCAN+rVV10", "starting_structure": "a measured one from the Crystallography Open Database"}, "values": {"mean_charges_e": {"C": 0.65, "H": 0.34, "O": -1.26, "N": -1.02}, "charges_of_unlike_sites_e": {"C1": 1.2, "C2": 0.0, "C3": 0.51, "C4": 1.04, "C5": 1.48, "C6": -0.05, "C7": 0.34, "H1": 0.11, "H2": 0.46, "H3": 0.51, "H4": 0.07, "H5": 0.51, "H6": 0.48, "H7": 0.61, "H8": 0.48, "H9": 0.61, "H10": 0.63, "H11": 0.05, "H12": 0.05, "H13": 0.06, "H14": 0.64, "H15": 0.07, "H16": 0.07, "N1": -0.86, "N2": -1.35, "N3": -0.96, "N4": -1.29, "N5": -0.78, "N6": -0.91}, "mean_basin_volumes_Å3": {"C": 8.1, "H": 4.1, "O": 18.6, "N": 13.6}}, "ground_state": {"method": "r²SCAN+rVV10", "program": "our DFT code", "energy_above_hull_meV_per_atom": 155, "magnetic_order": "none"}, "notes_on_the_results": {"notes": ["The remaining notes are on the crystal's structure and ground state.", "Its volume ends 8% smaller than in the measured structure from which it began. The calculation leaves out thermal and zero-point expansion."]}, "run_times": {"this_property": ["Our DFT code, r²SCAN+rVV10 single point with Bader charges (64 atoms, 90 k-points): 22 s on 16 vCPUs (AMD EPYC)."]}}